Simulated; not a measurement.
{"property": "capture of carriers at a defect's level", "host": "SiGe, ordered as zinc blende (the real alloy is random)", "formula": "SiGe", "space_group": "F-43m", "defect": "Ag on a site of Si", "symbol": "Ag_Si", "level": "(0/-1)", "series": ["Capture at the levels of Ag_Si in SiGe, ordered as zinc blende (the real alloy is random)", "Capture at the (0/-1) level of Ag_Si in SiGe, ordered as zinc blende (the real alloy is random), alone and with a neighbouring defect", "Capture at the (0/-1) level of defects on a site of Si in SiGe, ordered as zinc blende (the real alloy is random)", "Capture at the (0/-1) level of Ag on a group-IV site, in several hosts"], "method": "Every value is calculated by DFT, and not measured, in our plane-wave PAW DFT code. Each is under its method's name: the screened hybrid HSE06; DD-r²SCAN, which is r²SCAN with a share of 1/ε∞ = 0.081 of unscreened exact exchange; the middle-range hybrid HISS; or plain r²SCAN, whose gap is too narrow. The cell has 216 sites, on r²SCAN's lattice, with a shifted 2×2×2 k-mesh and smooth cutoffs centred on 360 eV (HSE06 and HISS) and 420 eV (DD-r²SCAN and r²SCAN). The defect's runs and the band edges take large frozen cores for Ge. Each charge's start came from a search of many sites, shapes and spins in r²SCAN and HSE06. HSE06 relaxed those starts. To find two states that a downhill path joins, one charge's structure is then given the other charge and relaxed. Each method relaxed both states at those spins, and followed each along the line through the minima, with closed shells kept unpolarised. Lower electronic states were searched for at both minima's structures, and not at the other points. The points take a looser SCF tolerance than the default, which moved a test's energy by under 0.2 meV. Where the carrier leaves its orbital on the defect, the difference of the two curves is extended as a straight line. Levels have Kumagai and Oba's correction (Phys. Rev. B 89, 195205), and count from that method's own band edges. Cross-sections follow Alkauskas, Yan and Van de Walle (Phys. Rev. B 90, 075202), on each method's anharmonic curves. All take HSE06's electron–phonon coupling with the bands within 26 meV of the edge, uncorrected for the cell's charge, and a point charge's Sommerfeld factor at HSE06's harmonic mean mass. That analysis is by our own code. There is no spin–orbit coupling, dispersion term, vibrational entropy or narrowing of the gap by vibrations.", "lab_check": {"result": "This kind missed most of the marks that were set before it was compared with measurements. Only its levels passed. The figures are HSE06's, mostly for Si, Ge and GaN, and no gate oxide or silicon nitride was checked.", "levels": "Passed in HSE06 and DD-r²SCAN, and missed in the other two. 55 of 57 were found, and missed by 0.13 eV on average (10% of the gap), and by up to 0.67. DD-r²SCAN's missed by 0.13, HISS's by 0.18 and r²SCAN's by 0.28. Differences within a host missed by 0.14 eV, which is 90% of their mean size, though those over 0.2 eV had the right sign in 93% of pairs. The only three in oxides (Ga₂O₃ and ZnO) were all about 0.4 eV too shallow (34 to 71% of their depth). HSE06's gaps of GaN and AlN are 8% too narrow, and the other hybrids' 5 to 16% too wide. Oxides' gaps may be further off.", "relaxation_energies": "Missed. 20 were too large by 0.17 eV on average (53% of the measured mean), as an offset and not a factor, and the other hybrids' were larger still. In GaN about 0.07 eV of that comes from how the measured ones are defined. Changes within a host were good to 28%, and those over 0.1 eV had the right sign in 96% of pairs. Ten phonon energies were 37% too low, largely as they leave out the ions beyond the cell.", "light": "Missed. All 16 energies were too low, by 0.45 eV on average (17%; DD-r²SCAN's missed by 12% and HISS's by 11%) and by up to 1.3 in ZnO, though changes over 0.2 eV within a host all had the right sign. Ten widths in GaN were within 11% on average, but their order was unreliable.", "cross_sections": "Missed badly. 30 of 44 got a value. The 16 that release under three times their relaxation energy were off by a median factor of 10, and by up to 10⁵. The other 14 were off by a median factor of about 6,000, and by up to 10¹⁰ or more, nearly all too low, as were all 7 at attractive centres.", "barriers": "Missed. The cross-sections' own had a value for only 11, which missed by 0.02 eV on average, or as much as their size. Of the 16 classical barriers on the curves, 8 were under 0.1 eV, and the rest were 0.12 to 2.3 eV. So a high barrier or a small cross-section here doesn't show that the real capture is slow."}, "known_error": "A random sample, of 69 levels of 25 defects, was repeated in HSE06 in a cell about twice as large, at one k-point. In gaps over 2 eV the levels moved by 0.3% of the gap on average, the relaxation energies by 1.5% of their mean and the barriers by 5% of theirs. In narrower gaps those were 1.3%, 7% and 27%, the last mostly in a few cases. Cross-sections typically moved under twofold, but at worst by over 10⁵ (in Ge). By the later, fuller set of those repeats, about one in nine distances between the minima, and one in seven Huang–Rhys factors, moved by 10% or more. Searching 26 crossings in all coordinates changed their barriers by about 20% of their mean, and lowered 5 by over 0.1 eV. In a small cell, VASP's HSE06 repeated 172 sums of the two relaxation energies to 0.3% of their mean in the wider gaps, and to 0.5% in the narrower. In one more it ended in another electronic state, and was 55% higher. A barrier that rests on an extended curve is rough. Searching 47 defects again, with three times the random moves, found a state that was over 0.1 eV lower at 5 of their 154 stable charges (3%), all in oxides.", "definitions": "Q is the mass-weighted distance along the straight line from the higher charge's minimum (x = 0) to the lower's (x = 1). A charge's relaxation energy is its energy at the other's structure above its own minimum. Its phonon energy is from the cell's curvature along Q about that minimum, and its Huang–Rhys factor counts the phonons in its relaxation. A barrier on the curves is the least classical energy at which the two states meet, with the carrier at its band's edge. Tunnelling or a crossing off the line can make a real activation energy far lower, and a repulsive centre's field adds to it. Marcus's is (released − λ)²/4λ, for the mean relaxation energy λ, where the two are within twofold. A capture is inverted if it releases more than the final charge's relaxation energy. Light's energies are vertical ones, between the level and that band's edge. They're given where they lie in the gap and both charges keep the carrier on the defect, and don't show that it glows. A width is at half height, for a Gaussian. It takes one vibration along the line for all those in the cell, and so is narrower than they would give wherever soft and stiff ones both take part. A cross-section is for direct capture by many phonons alone, into one final structure, and is the coefficient over √(3kT/m), with the density-of-states mass. It leaves out capture through excited or hydrogen-like states, other vibrations, Auger capture and light, so a real one can be far larger. The carrier is taken to be in its band, though many oxides trap holes by themselves. A host's atom between the sites, with an empty site beside it, has sometimes just swung aside by about 1 Å, with its bonds whole. A small v is a vacancy.", "notes_with_values_in_HSE06_unless_they_name_another_method": ["Some of these results are doubtful; see the notes after them."], "band_gap_eV": {"HSE06": 1.09, "DD-r²SCAN": 1.1, "HISS": 1.35, "r²SCAN": 0.77}, "level_above_valence_band_eV": {"HSE06": 0.49, "DD-r²SCAN": 0.49, "HISS": 0.64, "r²SCAN": 0.34}, "distance_between_the_minima_u½Å": {"HSE06": 1.95, "DD-r²SCAN": 1.8, "HISS": 1.96, "r²SCAN": 2.25}, "longest_move_of_an_atom_Å": {"HSE06": 0.09, "DD-r²SCAN": 0.08, "HISS": 0.1, "r²SCAN": 0.09}, "states": [{"charge": 0, "net_spin_μB": 1, "structure_in_HSE06": "One Ag lies on a 4-fold site of Si, with 4 Ge at 2.52 to 2.55 Å.", "relaxation_energy_eV": {"HSE06": 0.08, "DD-r²SCAN": 0.08, "HISS": 0.1, "r²SCAN": 0.04}, "phonon_energy_meV": {"HSE06": 14, "DD-r²SCAN": 15, "HISS": 16, "r²SCAN": 11}, "Huang_Rhys_factor": {"HSE06": 5.9, "DD-r²SCAN": 5.3, "HISS": 6.6, "r²SCAN": 3.6}}, {"charge": -1, "net_spin_μB": 2, "structure_in_HSE06": "One Ag lies on a 4-fold site of Si, with 4 Ge at 2.45 to 2.51 Å.", "relaxation_energy_eV": {"HSE06": 0.09, "DD-r²SCAN": 0.08, "HISS": 0.12, "r²SCAN": 0.06}, "phonon_energy_meV": {"HSE06": 15, "DD-r²SCAN": 16, "HISS": 17, "r²SCAN": 8}, "Huang_Rhys_factor": {"HSE06": 6.0, "DD-r²SCAN": 4.8, "HISS": 7.3, "r²SCAN": 7.3}}], "electron_capture": {"reaction": "Ag_Si(0) + e⁻ → Ag_Si(-1)", "centre": "neutral", "energy_released_eV": {"HSE06": 0.6, "DD-r²SCAN": 0.61, "HISS": 0.71, "r²SCAN": 0.43}, "barrier_on_the_curves_eV": {"HSE06": "not found, as too few points count", "DD-r²SCAN": "not found, as too few points count", "HISS": "not found, as the level stops moving", "r²SCAN": 0.65}, "Marcus's_barrier_eV": {"HSE06": 0.75, "DD-r²SCAN": 0.9, "HISS": 0.8, "r²SCAN": 0.72}, "emitted_light_eV": {"HSE06": 0.51, "DD-r²SCAN": 0.53, "HISS": 0.59, "r²SCAN": 0.37}, "its_width_at_0_K_eV": {"HSE06": 0.04, "DD-r²SCAN": 0.04, "HISS": 0.1, "r²SCAN": 0.06}, "absorbed_light_that_frees_the_carrier_eV": {"HSE06": 0.68, "DD-r²SCAN": 0.68, "HISS": 0.82, "r²SCAN": 0.47}, "direct_multiphonon_cross_section_at_300_K_cm²": {"r²SCAN": 3.4e-23}, "in_HSE06": {"coupling_eV_per_u½Å": 0.0025, "coupling_taken_at": "Ag_Si(-1)", "Sommerfeld_factor_at_300_K": 1.0}}, "hole_capture": {"reaction": "Ag_Si(-1) + h⁺ → Ag_Si(0)", "centre": "attractive", "energy_released_eV": {"HSE06": 0.49, "DD-r²SCAN": 0.49, "HISS": 0.64, "r²SCAN": 0.34}, "barrier_rests_on_an_extended_curve_in": "r²SCAN", "barrier_on_the_curves_eV": {"HSE06": "not found, as the level stops moving", "DD-r²SCAN": "not found, as the level stops moving", "HISS": "not found, as too few points count", "r²SCAN": 0.4}, "Marcus's_barrier_eV": {"HSE06": 0.46, "DD-r²SCAN": 0.55, "HISS": 0.61, "r²SCAN": 0.43}, "emitted_light_eV": {"HSE06": 0.41, "DD-r²SCAN": 0.41, "HISS": 0.53, "r²SCAN": 0.3}, "its_width_at_0_K_eV": {"HSE06": 0.07, "DD-r²SCAN": 0.07, "HISS": 0.08}, "absorbed_light_that_frees_the_carrier_eV": {"HSE06": 0.58, "DD-r²SCAN": 0.57, "HISS": 0.76, "r²SCAN": 0.4}, "doubts_on_the_cross_section": "An attractive centre often captures much faster through its hydrogen-like states.", "direct_multiphonon_cross_section_at_300_K_cm²": {"r²SCAN": 1.4e-18}, "in_HSE06": {"coupling_eV_per_u½Å": 0.0095, "coupling_taken_at": "Ag_Si(0)", "Sommerfeld_factor_at_300_K": 5.4}}, "agreement_between_methods": {"the_level_lies": {"in the gap's lower half": "HSE06, DD-r²SCAN, HISS and r²SCAN"}, "the_electron's_capture_is": {"inverted": "HSE06, DD-r²SCAN, HISS and r²SCAN"}, "the_hole's_capture_is": {"inverted": "HSE06, DD-r²SCAN, HISS and r²SCAN"}, "range_of_λ_among_the_hybrids_as_percent_of_its_mean": 38}, "atoms_in_HSE06": {"orbital_that_takes_the_carrier": "By Löwdin's projections at x = 0.5 and one k-point, which can make like atoms differ, it has 40% on Ge4 (mostly p) and 7% on Ag1 (mostly d), and 10% on the half of the atoms that is furthest from the defect.", "bonds_and_near_distances_that_change_most_Å_from_0_to_-1": ["Ge1–Ag1 2.519 → 2.450", "Ge4–Ag1 2.546 → 2.506", "Si2–Ge6 2.402 → 2.380", "Si1–Ge5 2.402 → 2.381", "Si4–Ge7 2.402 → 2.380", "Si3–Ge2 2.382 → 2.361"], "columns": "atom | place at x = 0, in Å from the defect's middle | move to x = 1, in Å | moments at x = 0 and 1, in μB", "nearest_atoms": ["Ag1 | 0.00 0.00 0.00 | 0.02 -0.04 0.04 | 0.15 0.31", "Ge1 | 1.44 -1.46 1.46 | 0.00 0.01 -0.01 | 0.20 0.03", "Ge2 | -1.46 -1.46 -1.44 | -0.01 0.07 -0.01 | 0.20 0.23", "Ge3 | -1.46 1.45 1.46 | -0.01 0.01 -0.07 | 0.20 0.24", "Ge4 | 1.47 1.47 -1.47 | -0.09 -0.02 0.01 | -0.25 0.24", "Si1 | 2.78 -2.79 0.01 | 0.01 -0.01 0.06 | 0.04 0.01", "Si2 | 2.78 -0.01 2.79 | 0.02 -0.06 0.01 | 0.04 0.01", "Si3 | -2.79 -0.01 -2.78 | -0.03 0.01 -0.03 | 0.04 0.02", "Si4 | -0.01 -2.79 2.79 | 0.06 -0.01 0.01 | -0.01 0.01", "Ge5 | 4.17 -4.18 1.39 | 0.02 -0.02 0.00 | 0.03 0.00", "Ge6 | 4.17 -1.39 4.18 | 0.02 0.00 0.02 | 0.03 0.00", "Ge7 | 1.38 -4.18 4.18 | 0.00 -0.02 0.02 | 0.01 0.00"]}, "curves_in_HSE06": {"columns": "x | Q in u½Å | the cell's energy in eV above its own minimum, of Ag_Si(0) | of Ag_Si(-1). Brackets mark a point that the curve leaves out, as one charge's electrons are changing their state there or before it, and a dash one that wasn't obtained.", "points": ["-5.31 | -10.38 | 2.474 | –", "-3.91 | -7.64 | 1.406 | (1.814)", "-2.54 | -4.97 | 0.595 | (0.862)", "-1.24 | -2.43 | 0.144 | 0.305", "0.00 | 0.00 | 0.000 | 0.092", "0.25 | 0.49 | 0.006 | 0.059", "0.50 | 0.98 | 0.022 | 0.027", "0.75 | 1.47 | 0.049 | 0.007", "1.00 | 1.95 | 0.083 | 0.000", "2.14 | 4.18 | (0.321) | 0.147", "3.29 | 6.44 | – | 0.610", "4.44 | 8.69 | – | 1.409", "5.63 | 11.01 | – | 2.611"]}, "host_crystal": {"primitive_cell_Å": ["2.7734 -2.7734 0.0000", "-2.7734 0.0000 -2.7734", "2.7734 2.7734 0.0000"], "supercell_matrix": [[3, 6, 3], [3, 0, 3], [3, 0, -3]], "nearest_image_Å": 16.6, "means_over_directions_in_HSE06": {"optical_permittivity": 12.37, "static_permittivity": 12.4}, "masses_of_one_band_and_valley_in_HSE06": {"electron": {"density_of_states": 0.33, "harmonic_mean": 0.26}, "hole": {"density_of_states": 0.46, "harmonic_mean": 0.16}}}, "notes_on_the_results": {"notes_with_values_in_HSE06_unless_they_name_another_method": ["The search's lowest Ag_Si(0) in HSE06 had three unpaired electrons. A distorted one with a single unpaired electron was chosen by hand instead, as the likelier real state.", "Ag_Si(-1) has parallel spins that are shared among several atoms, which a hybrid's single determinant may favour too much.", "In the search for starts Ag_Si(-1) had another spin within 0.1 eV, so its spin is undecided.", "In HSE06 and DD-r²SCAN the level stops moving along the line before it reaches the valence band. An excited state, which an extended curve may follow, or other motions could still take it there, so this doesn't show that holes are captured slowly.", "In HISS the level stops moving along the line before it reaches the conduction band. An excited state, which an extended curve may follow, or other motions could still take it there, so this doesn't show that electrons are captured slowly.", "In r²SCAN the carrier changes its orbital on the defect between the minima. The curves keep to one orbital, so barriers beyond that change are less sure."]}, "run_times": ["HSE06 relaxation and search for lower electronic states in our DFT code, 3 runs (216 atoms): 44 to 128 s each on one H100.", "HSE06 in our DFT code: both charges' relaxations, the points of both curves, and the searches for lower electronic states (216 atoms): 666 s on one H100.", "HSE06 relaxation of the perfect supercell, and band edges in the primitive cell, in our DFT code (216 atoms): 20 s on one H200.", "HSE06 electron–phonon couplings with the band edges in our DFT code (216 atoms): 455 s on one H100.", "DD-r²SCAN in our DFT code: both charges' relaxations, the points of both curves, and the searches for lower electronic states (216 atoms): 969 s on one H100.", "DD-r²SCAN relaxation of the perfect supercell, and band edges in the primitive cell, in our DFT code (216 atoms): 20 s on one H100.", "HISS in our DFT code: both charges' relaxations, the points of both curves, and the searches for lower electronic states (216 atoms): 633 s on one H100.", "HISS relaxation of the perfect supercell, and band edges in the primitive cell, in our DFT code (216 atoms): 24 s on one H200.", "r²SCAN in our DFT code: both charges' relaxations, the points of both curves, and the searches for lower electronic states (216 atoms): 6,642 s on 32 vCPUs (Intel Xeon).", "r²SCAN relaxation of the perfect supercell, and band edges in the primitive cell, in our DFT code (216 atoms): 84 s on 32 vCPUs (Intel Xeon)."]}